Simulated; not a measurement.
{"series": "On the (111) face of a fluorite difluoride, a metal atom takes 1 Br in exchange for the surface's halide", "what_changes": "the compound", "about": "These values are gathered from the members' own records, and the series may have further members that aren't given here. A pair of members is compared in the methods that have both. The methods disagree on it if two put it in opposite orders, each by more than any stated margin, and it's otherwise too close to tell if one is within that margin. Signs are counted likewise. A percentage is null where the mean size is within the margin. Agreement between methods doesn't show that they're right.", "quantities": [{"quantity": "the energy to take up the last ligand from its acid, in eV", "methods_and_checks": ["A model of a step in thermal atomic layer etching. Materials and reagents are varied systematically, so this pair needn't be a known or workable etch. Each value is the energy of its equation's right side less the left, so a large positive one is a very unfavourable step. What isn't in square brackets is a gas. Each gas is the one written molecule, though some would condense or form dimers, as those of Al and Ga do strongly. Plane-wave PAW DFT, with no zero-point terms. Learned potentials proposed the structures, r²SCAN+rVV10 converged them, and any other method is a single point on those. RPBE has no dispersion term, so can put a state that dispersion binds, as it does a large adsorbed molecule, far too high. This sort missed our check against the temperatures at which chlorosilanes and TiCl₄ begin to etch fluoride powders, which tests only an order. Over 17 cases, the energy of an atom's whole removal from one flat face in r²SCAN+rVV10 put 28 of 38 like pairs (74%) in the measured order, where the mark was 75% and chance gives 50%. Those cases rest on seven slabs, and no other ligand or sort of surface was tested. With two or more ligands on the atom, one search alone can miss a far lower form. "], "members": [{"member": "CaF₂", "note": "[surface] + HBr → [Ca with 1 Br] + HF.", "r²SCAN+rVV10": -0.27, "HSE06-D3(BJ)": -0.45, "rev-vdW-DF2": -0.15, "RPBE": -0.01, "ωB97M-V": -0.28}, {"member": "CdF₂", "note": "[surface] + HBr → [Cd with 1 Br] + HF.", "r²SCAN+rVV10": -1.03, "HSE06-D3(BJ)": -1.22, "rev-vdW-DF2": -0.98, "RPBE": -0.73, "ωB97M-V": -1.01}, {"member": "PbF₂", "note": "[surface] + HBr → [Pb with 1 Br] + HF. With 1 Br, 1 of the surface's own F has gone to a new site, and that state's energy includes this, on which the methods can differ much. With a first anionic ligand this site rebuilds locally, which in three cases gained only 0.1 to 0.2 eV in r²SCAN+rVV10. The other methods probably differ mostly over that, and not over the exchange. The vacancy rebuilds likewise. The whole face can rebuild to a lower form. Its own record lists a doubt.", "r²SCAN+rVV10": -0.65, "HSE06-D3(BJ)": -0.52, "rev-vdW-DF2": -0.09, "RPBE": 0.6, "ωB97M-V": -0.62}, {"member": "SrF₂", "note": "[surface] + HBr → [Sr with 1 Br] + HF.", "r²SCAN+rVV10": -0.31, "HSE06-D3(BJ)": -0.5, "rev-vdW-DF2": -0.19, "RPBE": -0.07, "ωB97M-V": -0.34}], "agreement": {"margin": 0.03, "all methods but RPBE": {"on_each_member's_sign": {"agree": 4, "disagree": 0}, "on_each_pair's_order": {"agree": 4, "disagree": 2}}, "all methods": {"on_each_member's_sign": {"agree": 2, "disagree": 1, "too_close_to_tell": 1}, "on_each_pair's_order": {"agree": 4, "disagree": 2}}, "HSE06-D3(BJ) against r²SCAN+rVV10": {"on_each_member's_sign": {"agree": 4, "disagree": 0}, "on_each_pair's_order": {"agree": 5, "disagree": 0, "too_close_to_tell": 1}, "mean_difference": -0.107, "mean_absolute_difference_as_percent_of_the_mean_size": 30.5, "mean_absolute_difference_in_changes_between_members_as_percent_of_their_mean_size": 37.0}, "rev-vdW-DF2 against r²SCAN+rVV10": {"on_each_member's_sign": {"agree": 4, "disagree": 0}, "on_each_pair's_order": {"agree": 4, "disagree": 2}, "mean_difference": 0.213, "mean_absolute_difference_as_percent_of_the_mean_size": 37.6, "mean_absolute_difference_in_changes_between_members_as_percent_of_their_mean_size": 58.4}, "ωB97M-V against r²SCAN+rVV10": {"on_each_member's_sign": {"agree": 4, "disagree": 0}, "on_each_pair's_order": {"agree": 6, "disagree": 0}, "mean_difference": 0.0025, "mean_absolute_difference_as_percent_of_the_mean_size": 4.0, "mean_absolute_difference_in_changes_between_members_as_percent_of_their_mean_size": 8.0}, "RPBE against r²SCAN+rVV10": {"on_each_member's_sign": {"agree": 2, "disagree": 1, "too_close_to_tell": 1}, "on_each_pair's_order": {"agree": 4, "disagree": 2}, "mean_difference": 0.512, "mean_absolute_difference_as_percent_of_the_mean_size": 90.7, "mean_absolute_difference_in_changes_between_members_as_percent_of_their_mean_size": 117.2}}}, {"quantity": "the energy for the atom to leave with its ligands, in eV", "methods_and_checks": ["A model of a step in thermal atomic layer etching. Materials and reagents are varied systematically, so this pair needn't be a known or workable etch. Each value is the energy of its equation's right side less the left, so a large positive one is a very unfavourable step. What isn't in square brackets is a gas. Each gas is the one written molecule, though some would condense or form dimers, as those of Al and Ga do strongly. Plane-wave PAW DFT, with no zero-point terms. Learned potentials proposed the structures, r²SCAN+rVV10 converged them, and any other method is a single point on those. RPBE has no dispersion term, so can put a state that dispersion binds, as it does a large adsorbed molecule, far too high. This sort missed our check against the temperatures at which chlorosilanes and TiCl₄ begin to etch fluoride powders, which tests only an order. Over 17 cases, the energy of an atom's whole removal from one flat face in r²SCAN+rVV10 put 28 of 38 like pairs (74%) in the measured order, where the mark was 75% and chance gives 50%. Those cases rest on seven slabs, and no other ligand or sort of surface was tested. With two or more ligands on the atom, one search alone can miss a far lower form. "], "members": [{"member": "CaF₂", "note": "[Ca with 1 Br] → [vacancy] + CaFBr.", "r²SCAN+rVV10": 6.43, "HSE06-D3(BJ)": 6.44, "rev-vdW-DF2": 5.81, "RPBE": 4.45, "ωB97M-V": 6.51}, {"member": "CdF₂", "note": "[Cd with 1 Br] → [vacancy] + CdFBr.", "r²SCAN+rVV10": 4.72, "HSE06-D3(BJ)": 4.24, "rev-vdW-DF2": 3.74, "RPBE": 2.12, "ωB97M-V": 4.6}, {"member": "PbF₂", "note": "[Pb with 1 Br] → [vacancy] + PbFBr. With 1 Br, 1 of the surface's own F has gone to a new site, and that state's energy includes this, on which the methods can differ much. With a first anionic ligand this site rebuilds locally, which in three cases gained only 0.1 to 0.2 eV in r²SCAN+rVV10. The other methods probably differ mostly over that, and not over the exchange. The vacancy rebuilds likewise. The whole face can rebuild to a lower form. Its own record lists a doubt.", "r²SCAN+rVV10": 2.91, "HSE06-D3(BJ)": 3.04, "rev-vdW-DF2": 2.85, "RPBE": 1.79, "ωB97M-V": 2.94}, {"member": "SrF₂", "note": "[Sr with 1 Br] → [vacancy] + SrFBr.", "r²SCAN+rVV10": 6.64, "HSE06-D3(BJ)": 6.62, "rev-vdW-DF2": 6.08, "RPBE": 4.74, "ωB97M-V": 6.72}], "agreement": {"margin": 0.03, "all methods but RPBE": {"on_each_member's_sign": {"agree": 4, "disagree": 0}, "on_each_pair's_order": {"agree": 6, "disagree": 0}}, "all methods": {"on_each_member's_sign": {"agree": 4, "disagree": 0}, "on_each_pair's_order": {"agree": 6, "disagree": 0}}, "HSE06-D3(BJ) against r²SCAN+rVV10": {"on_each_member's_sign": {"agree": 4, "disagree": 0}, "on_each_pair's_order": {"agree": 6, "disagree": 0}, "mean_difference": -0.09, "mean_absolute_difference_as_percent_of_the_mean_size": 3.1, "mean_absolute_difference_in_changes_between_members_as_percent_of_their_mean_size": 14.4}, "rev-vdW-DF2 against r²SCAN+rVV10": {"on_each_member's_sign": {"agree": 4, "disagree": 0}, "on_each_pair's_order": {"agree": 6, "disagree": 0}, "mean_difference": -0.555, "mean_absolute_difference_as_percent_of_the_mean_size": 10.7, "mean_absolute_difference_in_changes_between_members_as_percent_of_their_mean_size": 21.9}, "ωB97M-V against r²SCAN+rVV10": {"on_each_member's_sign": {"agree": 4, "disagree": 0}, "on_each_pair's_order": {"agree": 6, "disagree": 0}, "mean_difference": 0.0175, "mean_absolute_difference_as_percent_of_the_mean_size": 1.5, "mean_absolute_difference_in_changes_between_members_as_percent_of_their_mean_size": 5.0}, "RPBE against r²SCAN+rVV10": {"on_each_member's_sign": {"agree": 4, "disagree": 0}, "on_each_pair's_order": {"agree": 6, "disagree": 0}, "mean_difference": -1.9, "mean_absolute_difference_as_percent_of_the_mean_size": 36.7, "mean_absolute_difference_in_changes_between_members_as_percent_of_their_mean_size": 35.0}}}, {"quantity": "the energy of the whole removal from this site, in eV", "methods_and_checks": ["A model of a step in thermal atomic layer etching. Materials and reagents are varied systematically, so this pair needn't be a known or workable etch. Each value is the energy of its equation's right side less the left, so a large positive one is a very unfavourable step. What isn't in square brackets is a gas. Each gas is the one written molecule, though some would condense or form dimers, as those of Al and Ga do strongly. Plane-wave PAW DFT, with no zero-point terms. Learned potentials proposed the structures, r²SCAN+rVV10 converged them, and any other method is a single point on those. RPBE has no dispersion term, so can put a state that dispersion binds, as it does a large adsorbed molecule, far too high. This sort missed our check against the temperatures at which chlorosilanes and TiCl₄ begin to etch fluoride powders, which tests only an order. Over 17 cases, the energy of an atom's whole removal from one flat face in r²SCAN+rVV10 put 28 of 38 like pairs (74%) in the measured order, where the mark was 75% and chance gives 50%. Those cases rest on seven slabs, and no other ligand or sort of surface was tested. With two or more ligands on the atom, one search alone can miss a far lower form. "], "members": [{"member": "CaF₂", "note": "[surface] + HBr → [vacancy] + CaFBr + HF.", "r²SCAN+rVV10": 6.17, "HSE06-D3(BJ)": 5.99, "rev-vdW-DF2": 5.66, "RPBE": 4.44, "ωB97M-V": 6.23}, {"member": "CdF₂", "note": "[surface] + HBr → [vacancy] + CdFBr + HF.", "r²SCAN+rVV10": 3.69, "HSE06-D3(BJ)": 3.02, "rev-vdW-DF2": 2.75, "RPBE": 1.4, "ωB97M-V": 3.59}, {"member": "PbF₂", "note": "[surface] + HBr → [vacancy] + PbFBr + HF. With a first anionic ligand this site rebuilds locally, which in three cases gained only 0.1 to 0.2 eV in r²SCAN+rVV10. The other methods probably differ mostly over that, and not over the exchange. The vacancy rebuilds likewise. The whole face can rebuild to a lower form. Its own record lists a doubt.", "r²SCAN+rVV10": 2.26, "HSE06-D3(BJ)": 2.52, "rev-vdW-DF2": 2.77, "RPBE": 2.39, "ωB97M-V": 2.32}, {"member": "SrF₂", "note": "[surface] + HBr → [vacancy] + SrFBr + HF.", "r²SCAN+rVV10": 6.33, "HSE06-D3(BJ)": 6.12, "rev-vdW-DF2": 5.88, "RPBE": 4.68, "ωB97M-V": 6.38}], "agreement": {"margin": 0.03, "all methods but RPBE": {"on_each_member's_sign": {"agree": 4, "disagree": 0}, "on_each_pair's_order": {"agree": 5, "disagree": 0, "too_close_to_tell": 1}}, "all methods": {"on_each_member's_sign": {"agree": 4, "disagree": 0}, "on_each_pair's_order": {"agree": 5, "disagree": 1}}, "HSE06-D3(BJ) against r²SCAN+rVV10": {"on_each_member's_sign": {"agree": 4, "disagree": 0}, "on_each_pair's_order": {"agree": 6, "disagree": 0}, "mean_difference": -0.2, "mean_absolute_difference_as_percent_of_the_mean_size": 7.2, "mean_absolute_difference_in_changes_between_members_as_percent_of_their_mean_size": 19.2}, "rev-vdW-DF2 against r²SCAN+rVV10": {"on_each_member's_sign": {"agree": 4, "disagree": 0}, "on_each_pair's_order": {"agree": 5, "disagree": 0, "too_close_to_tell": 1}, "mean_difference": -0.347, "mean_absolute_difference_as_percent_of_the_mean_size": 13.1, "mean_absolute_difference_in_changes_between_members_as_percent_of_their_mean_size": 30.0}, "ωB97M-V against r²SCAN+rVV10": {"on_each_member's_sign": {"agree": 4, "disagree": 0}, "on_each_pair's_order": {"agree": 6, "disagree": 0}, "mean_difference": 0.0175, "mean_absolute_difference_as_percent_of_the_mean_size": 1.5, "mean_absolute_difference_in_changes_between_members_as_percent_of_their_mean_size": 3.3}, "RPBE against r²SCAN+rVV10": {"on_each_member's_sign": {"agree": 4, "disagree": 0}, "on_each_pair's_order": {"agree": 5, "disagree": 1}, "mean_difference": -1.38, "mean_absolute_difference_as_percent_of_the_mean_size": 31.4, "mean_absolute_difference_in_changes_between_members_as_percent_of_their_mean_size": 50.0}}}, {"quantity": "the energy of the whole removal from the bulk crystal, in eV", "methods_and_checks": ["A model of a step in thermal atomic layer etching. Materials and reagents are varied systematically, so this pair needn't be a known or workable etch. Each value is the energy of its equation's right side less the left, so a large positive one is a very unfavourable step. What isn't in square brackets is a gas. Each gas is the one written molecule, though some would condense or form dimers, as those of Al and Ga do strongly. Plane-wave PAW DFT, with no zero-point terms. Learned potentials proposed the structures, r²SCAN+rVV10 converged them, and any other method is a single point on those. RPBE has no dispersion term, so can put a state that dispersion binds, as it does a large adsorbed molecule, far too high. This sort missed our check against the temperatures at which chlorosilanes and TiCl₄ begin to etch fluoride powders, which tests only an order. Over 17 cases, the energy of an atom's whole removal from one flat face in r²SCAN+rVV10 put 28 of 38 like pairs (74%) in the measured order, where the mark was 75% and chance gives 50%. Those cases rest on seven slabs, and no other ligand or sort of surface was tested. With two or more ligands on the atom, one search alone can miss a far lower form. "], "members": [{"member": "CaF₂", "note": "[Ca's share of the crystal] + HBr → CaFBr + HF.", "r²SCAN+rVV10": 4.23, "HSE06-D3(BJ)": 4.11, "rev-vdW-DF2": 3.87, "RPBE": 2.89, "ωB97M-V": 4.17}, {"member": "CdF₂", "note": "[Cd's share of the crystal] + HBr → CdFBr + HF.", "r²SCAN+rVV10": 2.22, "HSE06-D3(BJ)": 1.75, "rev-vdW-DF2": 1.5, "RPBE": 0.49, "ωB97M-V": 2.07}, {"member": "PbF₂", "note": "[Pb's share of the crystal] + HBr → PbFBr + HF. Its own record lists a doubt.", "r²SCAN+rVV10": 2.0, "HSE06-D3(BJ)": 1.78, "rev-vdW-DF2": 1.74, "RPBE": 0.86, "ωB97M-V": 1.95}, {"member": "SrF₂", "note": "[Sr's share of the crystal] + HBr → SrFBr + HF.", "r²SCAN+rVV10": 4.17, "HSE06-D3(BJ)": 4.05, "rev-vdW-DF2": 3.86, "RPBE": 2.91, "ωB97M-V": 4.14}], "agreement": {"margin": 0.03, "all methods but RPBE": {"on_each_member's_sign": {"agree": 4, "disagree": 0}, "on_each_pair's_order": {"agree": 4, "disagree": 1, "too_close_to_tell": 1}}, "all methods": {"on_each_member's_sign": {"agree": 4, "disagree": 0}, "on_each_pair's_order": {"agree": 4, "disagree": 1, "too_close_to_tell": 1}}, "HSE06-D3(BJ) against r²SCAN+rVV10": {"on_each_member's_sign": {"agree": 4, "disagree": 0}, "on_each_pair's_order": {"agree": 5, "disagree": 0, "too_close_to_tell": 1}, "mean_difference": -0.233, "mean_absolute_difference_as_percent_of_the_mean_size": 7.4, "mean_absolute_difference_in_changes_between_members_as_percent_of_their_mean_size": 13.3}, "rev-vdW-DF2 against r²SCAN+rVV10": {"on_each_member's_sign": {"agree": 4, "disagree": 0}, "on_each_pair's_order": {"agree": 4, "disagree": 1, "too_close_to_tell": 1}, "mean_difference": -0.413, "mean_absolute_difference_as_percent_of_the_mean_size": 13.1, "mean_absolute_difference_in_changes_between_members_as_percent_of_their_mean_size": 16.6}, "ωB97M-V against r²SCAN+rVV10": {"on_each_member's_sign": {"agree": 4, "disagree": 0}, "on_each_pair's_order": {"agree": 5, "disagree": 0, "too_close_to_tell": 1}, "mean_difference": -0.0725, "mean_absolute_difference_as_percent_of_the_mean_size": 2.3, "mean_absolute_difference_in_changes_between_members_as_percent_of_their_mean_size": 4.3}, "RPBE against r²SCAN+rVV10": {"on_each_member's_sign": {"agree": 4, "disagree": 0}, "on_each_pair's_order": {"agree": 4, "disagree": 1, "too_close_to_tell": 1}, "mean_difference": -1.37, "mean_absolute_difference_as_percent_of_the_mean_size": 43.3, "mean_absolute_difference_in_changes_between_members_as_percent_of_their_mean_size": 21.4}}}, {"quantity": "the energy to take up the last ligand from another reagent, in eV", "methods_and_checks": ["A model of a step in thermal atomic layer etching. Materials and reagents are varied systematically, so this pair needn't be a known or workable etch. Each value is the energy of its equation's right side less the left, so a large positive one is a very unfavourable step. What isn't in square brackets is a gas. Each gas is the one written molecule, though some would condense or form dimers, as those of Al and Ga do strongly. Plane-wave PAW DFT, with no zero-point terms. Learned potentials proposed the structures, r²SCAN+rVV10 converged them, and any other method is a single point on those. RPBE has no dispersion term, so can put a state that dispersion binds, as it does a large adsorbed molecule, far too high. This sort missed our check against the temperatures at which chlorosilanes and TiCl₄ begin to etch fluoride powders, which tests only an order. Over 17 cases, the energy of an atom's whole removal from one flat face in r²SCAN+rVV10 put 28 of 38 like pairs (74%) in the measured order, where the mark was 75% and chance gives 50%. Those cases rest on seven slabs, and no other ligand or sort of surface was tested. With two or more ligands on the atom, one search alone can miss a far lower form. "], "members": [{"member": "CaF₂", "note": "[surface] + SiBr₄ → [Ca with 1 Br] + SiFBr₃.", "r²SCAN+rVV10": -0.81, "HSE06-D3(BJ)": -0.85, "rev-vdW-DF2": -0.63, "RPBE": -0.46, "ωB97M-V": -0.81}, {"member": "CdF₂", "note": "[surface] + SiBr₄ → [Cd with 1 Br] + SiFBr₃.", "r²SCAN+rVV10": -1.58, "HSE06-D3(BJ)": -1.62, "rev-vdW-DF2": -1.46, "RPBE": -1.18, "ωB97M-V": -1.55}, {"member": "PbF₂", "note": "[surface] + SiBr₄ → [Pb with 1 Br] + SiFBr₃. With 1 Br, 1 of the surface's own F has gone to a new site, and that state's energy includes this, on which the methods can differ much. With a first anionic ligand this site rebuilds locally, which in three cases gained only 0.1 to 0.2 eV in r²SCAN+rVV10. The other methods probably differ mostly over that, and not over the exchange. The vacancy rebuilds likewise. The whole face can rebuild to a lower form. Its own record lists a doubt.", "r²SCAN+rVV10": -1.2, "HSE06-D3(BJ)": -0.92, "rev-vdW-DF2": -0.57, "RPBE": 0.14, "ωB97M-V": -1.16}, {"member": "SrF₂", "note": "[surface] + SiBr₄ → [Sr with 1 Br] + SiFBr₃.", "r²SCAN+rVV10": -0.86, "HSE06-D3(BJ)": -0.9, "rev-vdW-DF2": -0.67, "RPBE": -0.52, "ωB97M-V": -0.87}], "agreement": {"margin": 0.03, "all methods but RPBE": {"on_each_member's_sign": {"agree": 4, "disagree": 0}, "on_each_pair's_order": {"agree": 4, "disagree": 2}}, "all methods": {"on_each_member's_sign": {"agree": 3, "disagree": 1}, "on_each_pair's_order": {"agree": 4, "disagree": 2}}, "HSE06-D3(BJ) against r²SCAN+rVV10": {"on_each_member's_sign": {"agree": 4, "disagree": 0}, "on_each_pair's_order": {"agree": 5, "disagree": 0, "too_close_to_tell": 1}, "mean_difference": 0.04, "mean_absolute_difference_as_percent_of_the_mean_size": 9.0, "mean_absolute_difference_in_changes_between_members_as_percent_of_their_mean_size": 36.2}, "rev-vdW-DF2 against r²SCAN+rVV10": {"on_each_member's_sign": {"agree": 4, "disagree": 0}, "on_each_pair's_order": {"agree": 4, "disagree": 2}, "mean_difference": 0.28, "mean_absolute_difference_as_percent_of_the_mean_size": 25.2, "mean_absolute_difference_in_changes_between_members_as_percent_of_their_mean_size": 58.1}, "ωB97M-V against r²SCAN+rVV10": {"on_each_member's_sign": {"agree": 4, "disagree": 0}, "on_each_pair's_order": {"agree": 6, "disagree": 0}, "mean_difference": 0.015, "mean_absolute_difference_as_percent_of_the_mean_size": 1.8, "mean_absolute_difference_in_changes_between_members_as_percent_of_their_mean_size": 6.8}, "RPBE against r²SCAN+rVV10": {"on_each_member's_sign": {"agree": 3, "disagree": 1}, "on_each_pair's_order": {"agree": 4, "disagree": 2}, "mean_difference": 0.608, "mean_absolute_difference_as_percent_of_the_mean_size": 54.6, "mean_absolute_difference_in_changes_between_members_as_percent_of_their_mean_size": 115.1}}}, {"quantity": "the energy of the whole removal from this site by that reagent, in eV", "methods_and_checks": ["A model of a step in thermal atomic layer etching. Materials and reagents are varied systematically, so this pair needn't be a known or workable etch. Each value is the energy of its equation's right side less the left, so a large positive one is a very unfavourable step. What isn't in square brackets is a gas. Each gas is the one written molecule, though some would condense or form dimers, as those of Al and Ga do strongly. Plane-wave PAW DFT, with no zero-point terms. Learned potentials proposed the structures, r²SCAN+rVV10 converged them, and any other method is a single point on those. RPBE has no dispersion term, so can put a state that dispersion binds, as it does a large adsorbed molecule, far too high. This sort missed our check against the temperatures at which chlorosilanes and TiCl₄ begin to etch fluoride powders, which tests only an order. Over 17 cases, the energy of an atom's whole removal from one flat face in r²SCAN+rVV10 put 28 of 38 like pairs (74%) in the measured order, where the mark was 75% and chance gives 50%. Those cases rest on seven slabs, and no other ligand or sort of surface was tested. With two or more ligands on the atom, one search alone can miss a far lower form. "], "members": [{"member": "CaF₂", "note": "[surface] + SiBr₄ → [vacancy] + CaFBr + SiFBr₃.", "r²SCAN+rVV10": 5.62, "HSE06-D3(BJ)": 5.59, "rev-vdW-DF2": 5.18, "RPBE": 3.98, "ωB97M-V": 5.7}, {"member": "CdF₂", "note": "[surface] + SiBr₄ → [vacancy] + CdFBr + SiFBr₃.", "r²SCAN+rVV10": 3.14, "HSE06-D3(BJ)": 2.61, "rev-vdW-DF2": 2.27, "RPBE": 0.94, "ωB97M-V": 3.05}, {"member": "PbF₂", "note": "[surface] + SiBr₄ → [vacancy] + PbFBr + SiFBr₃. With a first anionic ligand this site rebuilds locally, which in three cases gained only 0.1 to 0.2 eV in r²SCAN+rVV10. The other methods probably differ mostly over that, and not over the exchange. The vacancy rebuilds likewise. The whole face can rebuild to a lower form. Its own record lists a doubt.", "r²SCAN+rVV10": 1.71, "HSE06-D3(BJ)": 2.12, "rev-vdW-DF2": 2.29, "RPBE": 1.93, "ωB97M-V": 1.79}, {"member": "SrF₂", "note": "[surface] + SiBr₄ → [vacancy] + SrFBr + SiFBr₃.", "r²SCAN+rVV10": 5.78, "HSE06-D3(BJ)": 5.71, "rev-vdW-DF2": 5.4, "RPBE": 4.22, "ωB97M-V": 5.84}], "agreement": {"margin": 0.03, "all methods but RPBE": {"on_each_member's_sign": {"agree": 4, "disagree": 0}, "on_each_pair's_order": {"agree": 5, "disagree": 0, "too_close_to_tell": 1}}, "all methods": {"on_each_member's_sign": {"agree": 4, "disagree": 0}, "on_each_pair's_order": {"agree": 5, "disagree": 1}}, "HSE06-D3(BJ) against r²SCAN+rVV10": {"on_each_member's_sign": {"agree": 4, "disagree": 0}, "on_each_pair's_order": {"agree": 6, "disagree": 0}, "mean_difference": -0.055, "mean_absolute_difference_as_percent_of_the_mean_size": 6.4, "mean_absolute_difference_in_changes_between_members_as_percent_of_their_mean_size": 19.5}, "rev-vdW-DF2 against r²SCAN+rVV10": {"on_each_member's_sign": {"agree": 4, "disagree": 0}, "on_each_pair's_order": {"agree": 5, "disagree": 0, "too_close_to_tell": 1}, "mean_difference": -0.278, "mean_absolute_difference_as_percent_of_the_mean_size": 14.0, "mean_absolute_difference_in_changes_between_members_as_percent_of_their_mean_size": 30.0}, "ωB97M-V against r²SCAN+rVV10": {"on_each_member's_sign": {"agree": 4, "disagree": 0}, "on_each_pair's_order": {"agree": 6, "disagree": 0}, "mean_difference": 0.0325, "mean_absolute_difference_as_percent_of_the_mean_size": 1.9, "mean_absolute_difference_in_changes_between_members_as_percent_of_their_mean_size": 3.6}, "RPBE against r²SCAN+rVV10": {"on_each_member's_sign": {"agree": 4, "disagree": 0}, "on_each_pair's_order": {"agree": 5, "disagree": 1}, "mean_difference": -1.3, "mean_absolute_difference_as_percent_of_the_mean_size": 34.6, "mean_absolute_difference_in_changes_between_members_as_percent_of_their_mean_size": 50.0}}}]}